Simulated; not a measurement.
{"title": "Diffusion of Co through TiSi, by Si vacancies", "series": ["Co in silicides, on a non-metal's site", "Guests in TiSi, on the Si site"], "method": "Plane-wave PAW DFT in our DFT code, in a neutral periodic cell of the ideal crystal, of fixed size, at 0 K, with no zero-point energy or spin–orbit coupling. The learned potential PET-MAD-S 1.6 proposed starting structures, and gives none of the values. r²SCAN relaxed them with quicker settings: a 2×2×2 k-mesh, a smearing of 0.2 eV, coarser grids, larger cores for a host's late metals, and plane waves that fade out around 390 eV. r²SCAN's energies are single points at those structures, on a 6×6×5 mesh (interpolated from a coarser one) with that cutoff at 510 eV and a search for lower electronic and magnetic states, and are extrapolated from a smearing of 0.1 eV to none. PBEsol, RPBE and optB86b-vdW gave single points on the coarse mesh, with spin only where r²SCAN has moments and with those structures stretched to each one's own lattice, and take r²SCAN's correction for the mesh.", "search": "The potential found 22 forms and tried 87 paths between them. r²SCAN then made 17 relaxations, screened the saddles that could matter by single points, and made 10 climbing-image elastic bands, from bent starts. No saddle's vibrations were calculated. The search allows one vacancy, within 5.0 Å of the guest, and at most one host atom on a wrong site, so it leaves out clusters of vacancies. This is diffusion through the perfect lattice, while in a real film grain boundaries are often much faster.", "definitions": "The migration barrier is the highest saddle of the lowest path found on which the guest can travel without end, over the defect's lowest form. The pair has to travel as a whole, so the vacancy must also get round the guest, or leave it and come back. A binding energy is positive where the two attract. The activation energies are the highest saddle over the lone guest on its site, with and without the cost of making the vacancy, and hold at low temperature while few guests are paired. But where a vacancy costs less than the binding energy, most guests on these sites are paired in equilibrium, so the one with equilibrium vacancies counts from the pair, and equals the migration barrier. Clusters aren't allowed for. A guest that prefers another sort of site has to pay that difference too. A removed host atom goes to a reservoir at either of two limits. Each is where the host meets that pure element (hexagonal close-packed Ti; diamond-cubic Si) or, if that comes first, where the other element's vacancies cost nothing. Each method has its own limits, which are named as in r²SCAN. These are outer bounds, which ignore antisites, the host's other compounds and any that the guest would form. A relaxation volume is by how much the defect would swell the crystal at a fixed shape (which the bulk modulus also assumes), and directions are on the conventional cell's three axes.", "known_errors": "Against measurements, the main method's activation energies with equilibrium vacancies, taken at a pure element's chemical potential or midway between the two and not at these records' narrower limits, were 51% off on average (2.25 eV, and at worst 101% too high, for Mo in MoSi₂) for 10 cases in TiC, ZrC, NbC, NiAl, MoSi₂, TiSi₂, CoSi₂ and TiN, and 9 were too high. That misses our mark for the values. The other functionals erred alike. The cell's size and the search's limits explain a part. The rest, which wasn't tested, is probably that real samples are off stoichiometry, and diffuse by clusters of defects or along boundaries. So diffusion in a real film may be many decades faster. The barrier wasn't checked apart from the other terms. In tests, a final mesh 1.6 times as dense moved 9 barriers by 0.01 eV on average (0.4% of their size, and 0.03 eV at most), and 21 vacancies' formation energies by 0.03 eV on average (1.4% of their size, and 0.13 eV at most). Cells of twice the size moved 14 barriers by 0.09 eV on average (3.0% of their size, and 0.39 eV at most), and 12 vacancies' formation energies by 0.07 eV on average (2.3% of their size, and 0.29 eV at most). VASP in our DFT code's place moved 7 barriers by 0.01 eV on average (0.3% of their size, and 0.02 eV at most), and 4 vacancies' formation energies by 0.01 eV on average (0.3% of their size, and 0.02 eV at most). The search can miss a lower path or form. Of 53 routes that a test searched again, twice as hard and with other potentials, 4 ended with a saddle or a resting form over 0.1 eV lower, and 2 with one that much higher, by up to 23% of the barrier. Binding energies are less sure in proportion. The denser mesh moved 7 of them by 0.03 eV on average (9% of their size, and 0.06 eV at most), and the larger cells moved 10 by 0.04 eV (10%, and 0.14 eV at most).", "host": {"name": "TiSi", "structure": "FeB type", "space_group": "Pnma (62)", "r²SCAN lattice constants, Å": [6.507, 3.631, 4.99], "r²SCAN bulk modulus, GPa": 155, "supercell": "96 sites, at least 11.91 Å from their images", "formation energy, eV per atom": {"r²SCAN": -0.8, "PBEsol": -0.85, "RPBE": -0.74, "optB86b-vdW": -0.77}, "r²SCAN mean Bader charges, e": {"Ti": 1.26, "Si": -1.26}, "r²SCAN chemical potentials, in eV from the pure elements'": {"Ti-rich": {"Ti": 0.0, "Si": -1.61}, "Si-rich": {"Ti": -1.61, "Si": 0.0}}}, "values": {"migration barrier, eV": {"r²SCAN": 2.91, "PBEsol": 2.79, "RPBE": 2.65, "optB86b-vdW": 2.68}, "vacancy's formation energy, eV": {"against pure Si": {"r²SCAN": 2.82, "PBEsol": 3.01, "RPBE": 2.55, "optB86b-vdW": 2.8}, "Ti-rich": {"r²SCAN": 1.21, "PBEsol": 1.3, "RPBE": 1.07, "optB86b-vdW": 1.25}, "Si-rich": {"r²SCAN": 2.82, "PBEsol": 3.01, "RPBE": 2.55, "optB86b-vdW": 2.8}}, "activation energy with equilibrium vacancies, eV": {"Ti-rich": {"r²SCAN": 3.84, "PBEsol": 3.77, "RPBE": 3.45, "optB86b-vdW": 3.63}, "Si-rich": {"r²SCAN": 5.45, "PBEsol": 5.47, "RPBE": 4.92, "optB86b-vdW": 5.18}}, "binding energy of the lowest pair, eV": {"r²SCAN": 0.28, "PBEsol": 0.32, "RPBE": 0.27, "optB86b-vdW": 0.3}, "activation energy at a fixed concentration of vacancies, eV": {"r²SCAN": 2.63, "PBEsol": 2.47, "RPBE": 2.37, "optB86b-vdW": 2.38}, "r²SCAN binding energy of a pair 4.91 Å apart, partly with the quicker settings, eV": 0.03, "the path's highest hop that moves the guest": {"in which": "the guest moves 1.97 Å", "its top over the lowest pair, eV": {"r²SCAN": 1.05, "PBEsol": 1.1, "RPBE": 1.03, "optB86b-vdW": 1.08}}, "directions": "That barrier is for travel along [0 1 0] or any equivalent. A vacancy that goes further than 5.0 Å from the guest wasn't tried, and might open more directions at that barrier.", "migration barrier in all three dimensions (an upper bound), eV": {"r²SCAN": 3.07, "PBEsol": 2.95, "RPBE": 2.78, "optB86b-vdW": 2.82}, "agreement": "r²SCAN, PBEsol, RPBE and optB86b-vdW put the migration barrier from 2.65 to 2.91 eV, a spread of 9% of r²SCAN's value."}, "rates": {"about": "Each is log₁₀ of a rate in s⁻¹, as ν exp(−E/kT) with that functional's energy. ν is 6.5 THz, the frequency in a sine-shaped well of the limiting hop's r²SCAN height, length and mass. That leaves out the entropy and the number of equivalent hops, which can add two or more decades, and an error of 0.1 eV is 0.75 decades at 400 °C.", "one pair's passages over the highest saddle": {"100 °C": {"r²SCAN": -26.5, "PBEsol": -24.8, "RPBE": -22.9, "optB86b-vdW": -23.4}, "400 °C": {"r²SCAN": -9.0, "PBEsol": -8.1, "RPBE": -7.0, "optB86b-vdW": -7.2}, "800 °C": {"r²SCAN": -0.8, "PBEsol": -0.3, "RPBE": 0.4, "optB86b-vdW": 0.2}}}, "the lowest form, in r²SCAN": {"form": "The guest is on a site of Si, 0.07 Å from its centre. Empty site: Si (3.4 Å from the guest).", "guest's nearest atoms' distances, Å": {"Si": [2.33, 2.33], "Ti": [2.39, 2.46, 2.46, 2.56, 2.56, 2.73, 2.84]}, "guest's Bader charge, e": -1.53, "guest's Bader volume, Å³": 18.0, "guest's moment, μB": 0.48, "relaxation volume, Å³": -4.4, "atoms around the guest (x y z from it, Å)": "Si -0.61 1.76 1.41; Si -0.61 -1.76 1.41; Ti 0.73 0.00 -2.28; Ti 1.71 1.76 0.09; Ti 1.71 -1.76 0.09; Ti -1.48 -1.78 -1.11; Ti -1.48 1.78 -1.11; Ti 0.80 0.00 2.61; Ti -2.48 0.00 1.38; Si -3.32 0.00 -1.04"}, "the highest saddle, in r²SCAN": {"on a hop in which": "an atom of Si moves 3.3 Å", "that atom's nearest atoms' distances, Å": {"Ti": [2.29, 2.33, 2.54, 2.73, 2.76]}, "guest's nearest atoms' distances, Å": {"Si": [2.28, 2.33], "Ti": [2.29, 2.42, 2.44, 2.58, 2.63, 2.71, 2.81]}, "guest's Bader charge, e": -1.48, "guest's Bader volume, Å³": 16.8, "guest's moment, μB": 0.0, "relaxation volume, Å³": 3.2, "atoms around the guest (x y z from it, Å)": "Si -0.33 -1.78 1.39; Ti 1.92 1.24 0.16; Si -0.32 1.86 1.37; Ti -1.14 1.82 -1.13; Ti -1.16 -1.80 -1.16; Ti -2.18 0.03 1.39; Ti 1.09 -0.02 -2.40; Ti 2.02 -1.81 0.05; Ti 1.04 -0.01 2.61; Si -2.98 0.02 -1.05"}, "path": {"about": "Energies here are r²SCAN's with the quicker settings, over form A, which is the lowest with the final ones. These hops can be repeated without end, and each round advances the guest by 1.82 Å along [0 1 0] on average.", "forms": {"A": {"energy, eV": 0.0, "form": "The guest is on a site of Si, 0.07 Å from its centre. Empty site: Si (3.4 Å from the guest)."}, "B": {"energy, eV": 0.23, "form": "The guest is on a site of Si, 0.08 Å from its centre. Empty site: Si (4.1 Å from the guest)."}, "C": {"energy, eV": 0.22, "form": "The guest is on a site of Si, 0.1 Å from its centre. Empty site: Si (5.0 Å from the guest)."}, "D": {"energy, eV": 0.22, "form": "The guest is on a site of Si, 0.09 Å from its centre. Empty site: Si (3.6 Å from the guest)."}, "E": {"energy, eV": 0.73, "form": "The guest is on a site of Si, 0.24 Å from its centre. Empty site: Si (2.2 Å from the guest)."}}, "hops": [{"from": "A", "to": "B", "in which": "an atom of Si moves 2.16 Å", "top, eV": 1.04}, {"from": "B", "to": "C", "in which": "an atom of Si moves 2.11 Å", "top, eV": 1.0}, {"from": "C", "to": "D", "in which": "an atom of Si moves 3.3 Å", "top, eV": 2.9}, {"from": "D", "to": "E", "in which": "an atom of Si moves 2.24 Å", "top, eV": 1.43}, {"from": "E", "to": "E", "in which": "the guest moves 1.97 Å", "top, eV": 1.03}, {"from": "E", "to": "D", "in which": "an atom of Si moves 2.24 Å", "top, eV": 1.43}, {"from": "D", "to": "C", "in which": "an atom of Si moves 3.3 Å", "top, eV": 2.9}, {"from": "C", "to": "B", "in which": "an atom of Si moves 2.11 Å", "top, eV": 1.0}, {"from": "B", "to": "A", "in which": "an atom of Si moves 2.16 Å", "top, eV": 1.04}]}, "run_times": ["r²SCAN relaxation of the perfect supercell, in our DFT code (96 atoms): 67 s on 16 vCPUs (AMD EPYC).", "r²SCAN single points at the full cutoff, on the fine mesh with a search for lower electronic states, and on the coarse mesh, in our DFT code, 10 runs (95 to 96 atoms): 28 to 57 s each on one H100.", "single points in PBEsol, RPBE, optB86b-vdW, in our DFT code, 4 runs (95 to 96 atoms): 10 to 140 s each on one H100.", "relaxations of a reference crystal or molecule in each functional, in our DFT code, 8 runs (2 to 8 atoms): 6 to 78 s each on 8 vCPUs (AMD EPYC).", "a search for forms and paths with the learned potential PET-MAD-S 1.6, which only proposes structures (95 atoms): 805 s on 8 vCPUs (Intel Xeon).", "a stretch of the search for the lowest path, which is many r²SCAN relaxations and elastic bands, in our DFT code (95 atoms): 591 s on one H100.", "a search for single sites' forms with the learned potential PET-MAD-S 1.6, which only proposes structures, 2 runs (95 to 96 atoms): 99 to 282 s each on 4 vCPUs (AMD EPYC, Intel Xeon).", "r²SCAN relaxations of one site, in our DFT code, 2 runs (95 to 96 atoms): 70 to 251 s each on 8 vCPUs (AMD EPYC)."]}